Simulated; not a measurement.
{"material": "P6₃mc MoN(11-20) on P6₃/mmc Mg(0001)", "family": "joints between two conductors", "design": {"substrate": "Mg", "film": "MoN", "fit": 1}, "method": "One abrupt interface between two stoichiometric slabs in vacuum, at 0 K, with the film strained to the substrate. Indices are on the axes of each space group's standard setting. Each crystal was relaxed beforehand in r²SCAN+rVV10 in VASP. The learned potential PET-MAD ranked its faces and endings, and with D3 chose the arrangement, and but for magnetic metals and some other magnets set the film's thinning and inner displacements and each slab's far face, which DFT holds as they are. r²SCAN+rVV10 in our DFT code (PAW, 480 eV, dipole correction) relaxed up to 6 Å on each side of the interface, and the same atoms of each slab alone, for up to three pairs of endings. The values are those of the pair with the highest work of separation less the cost of its two cuts, which is the potential's less what the bare slabs gain in DFT.", "check_against_measurements": {"summary": "The works were compared with published values for 30 pairs. The 6 pairs of solid elements, whose values rest on estimated surface energies, were 0.27 J/m² off (root mean square), but the 24 of a metal on a carbide, nitride or boride, mostly measured as liquid drops and then raised by 28% (the median by which the solid metals' calculated surface energies exceed their liquids' measured surface tensions), were 1.3 J/m² too high on average, and their differences hardly beat predicting none (1.15 against 1.26 J/m²). The work functions of 41 faces, nearly all of elements, were 0.31 eV off, and 0.11 eV too low on average. Works between other compounds, and the distance, are unchecked. About a fifth of the library was added after this comparison: most of its magnets, ordered alloys and semimetals, every crystal of over 24 atoms, and those with Pr, Nd or a noble gas.", "properties": {"work of separation": {"bar": "missed, with an error in a change of 1.18 J/m², against a bar of 0.45 and 1.44 for predicting no change", "least_change_taken_as_resolved": "1.45 J/m²"}, "contact potential": {"bar": "missed, with an error in a change of 0.41 eV, against a bar of 0.30 and 0.82 for predicting no change", "least_change_taken_as_resolved": "0.45 eV"}}}, "warnings": ["Nothing tests how far the two crystals would react in time, or whether this interface could be grown. Other faces, endings or oxygen contents can give very different values."], "substrate": {"formula": "Mg", "space_group": "P6_3/mmc", "lattice_lengths_A": [3.142, 3.142, 5.236], "face": "(0001)", "cells_in_the_ending": 1, "outer_planes_before_relaxing": "Mg, Mg at 2.6 Å", "bare_work_function_eV": 3.85}, "film": {"formula": "MoN", "space_group": "P6_3mc", "lattice_lengths_A": [5.733, 5.733, 5.637], "face": "(11-20)", "cells_in_the_ending": 1, "outer_planes_before_relaxing": "Mo₄N₄, Mo₄N₄ at 1.4 Å, Mo₄N₄ at 2.9 Å", "on_the_relaxed_bare_face": "each element's outermost atom lies at a depth of 0.0 Å for N and 0.2 Å for Mo", "note": "The lattice lengths are the unstrained crystal's, and the bare levels the strained film's.", "bare_work_function_eV": 4.05}, "fit": "2 cells of MoN(11-20) on 13 of Mg(0001), with [0001] along [7-5-20], in 111.1 Å² and 225 atoms; the film is strained by +0.5% and −1.2% in the plane and +0.5% along its normal", "values": {"work_of_separation_J_per_m2": 2.31, "shortest_distance_across_A": 2.11, "contact_potential_eV": 0.19}, "standard_errors": {"work_of_separation_J_per_m2": 0.03, "contact_potential_eV": 0.02}, "definitions": {"work_of_separation_J_per_m2": "The energy to part the interface into two relaxed slabs, with the film still strained.", "shortest_distance_across_A": "The shortest distance between an atom of the substrate and one of the film.", "contact_potential_eV": "The film's work function less the substrate's, on the bare faces that join.", "standard_errors": "Rough allowances for tied endings, a field in a slab, charge in r²SCAN's bands or a semimetal's gap on the k-mesh. They aren't statistical, and leave out the method's own error."}, "search": ["the learned potential PET-MAD, with D3's dispersion, relaxed 96 placings of 3 pairs of endings, and has a work of separation of 2.39 J/m² for this one", "Mg ends, before relaxing and in one cell of its face, in Mg, Mg at 2.6 Å", "MoN ends, before relaxing and in one cell of its face, in Mo₄N₄, Mo₄N₄ at 1.4 Å, Mo₄N₄ at 2.9 Å"], "other_endings": ["in the same DFT with MoN ending in Mo₄N₄, Mo₄N₄ at 1.5 Å, Mo₄N₄ at 3.0 Å, which ranks 0.02 J/m² behind: contact potential +0.24 eV and work of separation 2.25 J/m², with a bare work function of 4.09 eV for MoN and N–Mg nearest across (its joined cell's furthest atom, of Mg, moved 0.63 Å)", "in the same DFT with MoN ending in Mo₂N₂, Mo₄N₄ at 1.5 Å, Mo₄N₄ at 3.0 Å (the cut goes through a plane of Mo₄N₄, and leaves it partly filled, with Mo₂N₂), which ranks 0.33 J/m² behind: contact potential +0.42 eV and work of separation 2.00 J/m², with a bare work function of 4.28 eV for MoN and N–Mg nearest across (its joined cell's furthest atom, of Mg, moved 1.97 Å; less sure, for a rearranged joined cell and a slab that may have changed form)", "another pair of endings ties with the first, in this ranking or in the potential's alone, so its values could have come first"], "bonding": "shortest distance across 2.11 Å (N–Mg, the film's atom first); contacts within 1.17 times their covalent radii and 0.7 Å of both atoms' shortest: N–Mg 9.0 per nm² at 2.11–2.35 Å, Mo–Mg 12.6 per nm² at 2.71–3.20 Å", "structure": {"cell_A": [[-3.142, 10.883, 0.0], [-7.854, -8.163, 0.0], [0.0, 0.0, 40.32]], "symbols": "Mg Mg Mg Mg Mg Mg Mg Mg Mg Mg Mg Mg Mg Mg Mg Mg Mg Mg Mg Mg Mg Mg Mg Mg Mg Mg Mg Mg Mg Mg Mg Mg Mg Mg Mg Mg Mg Mg Mg Mg Mg Mg Mg Mg Mg Mg Mg Mg Mg Mg Mg Mg Mg Mg Mg Mg Mg Mg Mg Mg Mg Mg Mg Mg Mg Mo Mo N N N N Mo Mo Mo Mo Mo Mo N N N N Mo Mo N N N N Mo Mo Mo Mo Mo Mo N N N N Mo Mo N N N N Mo Mo Mo Mo Mo Mo N N N N Mo Mo N N N N Mo Mo Mo Mo Mo Mo N N N N Mo Mo N N N N Mo Mo Mo Mo Mo Mo N N N N Mo Mo N N N N Mo Mo Mo Mo Mo Mo N N N N Mo Mo N N N N Mo Mo Mo Mo Mo Mo N N N N Mo Mo N N N N Mo Mo Mo Mo Mo Mo N N N N Mo Mo N N N N Mo Mo Mo Mo Mo Mo N N N N Mo Mo N N N N Mo Mo Mo Mo Mo Mo N N N N", "substrate_atoms": 65, "positions_from_the_learned_potential_A": [[-4.71, -4.53, 7.45], [-6.28, -3.63, 10.06], [-4.71, -4.53, 12.66], [-6.24, -3.72, 15.06], [-4.91, -4.94, 17.57], [-6.28, -1.81, 7.45], [-7.85, -0.91, 10.06], [-6.28, -1.81, 12.66], [-7.86, -0.96, 15.2], [-6.31, -2.25, 17.5], [-7.85, 0.91, 7.45], [-9.42, 1.81, 10.06], [-7.85, 0.91, 12.66], [-9.44, 1.76, 15.36], [-7.73, 0.59, 17.71], [-3.14, -1.81, 7.45], [-4.71, -0.91, 10.06], [-3.14, -1.81, 12.66], [-4.67, -0.83, 15.4], [-3.34, -1.93, 18.35], [-4.71, 0.91, 7.45], [-6.28, 1.81, 10.06], [-4.71, 0.91, 12.66], [-6.27, 1.8, 15.27], [-4.79, 0.88, 18.33], [-6.28, 3.63, 7.45], [-7.85, 4.53, 10.06], [-6.28, 3.63, 12.66], [-7.85, 4.42, 15.12], [-6.44, 3.44, 17.92], [-1.57, 0.91, 7.45], [-3.14, 1.81, 10.06], [-1.57, 0.91, 12.66], [-3.21, 1.91, 15.13], [-1.85, 1.14, 17.54], [-3.14, 3.63, 7.45], [-4.71, 4.53, 10.06], [-3.14, 3.63, 12.66], [-4.82, 4.61, 15.24], [-3.29, 3.83, 17.59], [-4.71, 6.35, 7.45], [-6.28, 7.25, 10.06], [-4.71, 6.35, 12.66], [-6.32, 7.34, 15.38], [-4.88, 6.35, 17.95], [-9.43, 3.63, 7.45], [-7.85, -6.35, 10.06], [-9.43, 3.63, 12.66], [-7.75, -6.35, 15.41], [-9.76, 3.24, 18.3], [-7.85, -4.53, 7.45], [-1.57, 4.53, 10.06], [-7.85, -4.53, 12.66], [-1.46, 4.52, 15.37], [-8.0, -4.62, 18.5], [-9.43, -1.81, 7.45], [-3.14, 7.25, 10.06], [-9.43, -1.81, 12.66], [-3.15, 7.21, 15.33], [-9.36, -1.6, 18.29], [-3.14, 9.07, 7.45], [-1.57, -0.91, 10.06], [-3.14, 9.07, 12.66], [-1.61, -0.85, 15.15], [-3.5, 9.2, 17.72], [-5.57, 4.9, 32.68], [-7.92, -4.63, 32.68], [-8.41, 2.61, 32.87], [-7.37, 5.82, 32.87], [-3.69, 3.94, 32.87], [-1.11, 1.79, 32.86], [-7.07, -7.33, 32.65], [-3.15, -3.25, 32.64], [-3.19, 5.59, 31.75], [-2.42, 2.86, 31.4], [-5.54, -3.94, 31.75], [-7.92, 4.21, 31.41], [-6.72, -5.7, 31.43], [-5.96, 3.3, 31.45], [-5.12, 6.45, 31.43], [-10.68, 1.95, 31.45], [-10.19, 3.55, 30.04], [-3.14, -3.23, 30.04], [-3.58, 4.07, 30.05], [-1.22, 1.62, 30.04], [-8.25, 2.56, 30.06], [-7.56, 5.89, 30.04], [-5.58, 4.91, 29.92], [-7.94, -4.65, 29.93], [-7.86, 4.21, 28.72], [-7.22, 1.45, 28.5], [-2.36, 2.89, 28.71], [-3.31, 5.57, 28.5], [-5.22, 6.58, 28.56], [-10.69, 2.06, 28.58], [-6.74, -5.86, 28.56], [-5.92, 3.22, 28.59], [-5.54, 4.89, 27.28], [-7.92, -4.6, 27.28], [-8.33, 2.68, 27.15], [-7.53, 5.72, 27.14], [-3.58, 3.92, 27.15], [-1.28, 1.76, 27.13], [-7.16, -7.33, 26.99], [-3.24, -3.28, 27.0], [-3.13, 5.55, 25.8], [-2.53, 2.77, 25.61], [-5.46, -3.88, 25.78], [-8.05, 4.21, 25.61], [-6.8, -5.63, 25.69], [-5.99, 3.45, 25.71], [-5.17, 6.36, 25.69], [-10.63, 1.82, 25.71], [-7.12, -7.36, 24.36], [-3.21, -3.25, 24.37], [-3.63, 4.03, 24.29], [-1.26, 1.65, 24.27], [-8.31, 2.56, 24.28], [-7.58, 5.85, 24.27], [-5.61, 4.89, 24.12], [-7.96, -4.65, 24.12], [-7.89, 4.21, 22.93], [-7.27, 1.44, 22.81], [-2.37, 2.88, 22.9], [-3.34, 5.54, 22.82], [-5.25, 6.57, 22.83], [-10.72, 2.04, 22.8], [-6.78, -5.88, 22.8], [-5.96, 3.19, 22.84], [-5.61, 4.88, 21.47], [-7.96, -4.63, 21.47], [-8.41, 2.67, 21.43], [-7.56, 5.84, 21.44], [-3.65, 3.88, 21.45], [-1.28, 1.71, 21.38], [-7.18, -7.34, 21.18], [-3.24, -3.27, 21.21], [-1.53, 0.05, 20.09], [-4.08, 8.18, 20.13], [-5.52, -3.82, 20.09], [-8.02, 4.32, 20.12], [-6.8, -5.64, 19.95], [-6.14, 3.39, 20.05], [-5.11, 6.38, 20.05], [-10.7, 1.82, 19.79], [-4.0, -0.54, 32.68], [-9.49, 0.81, 32.68], [-6.84, -2.83, 32.87], [-5.8, 0.38, 32.87], [-2.12, -1.5, 32.87], [-2.68, 7.23, 32.86], [-8.64, -1.89, 32.65], [-4.72, 2.2, 32.64], [-1.62, 0.15, 31.75], [-3.99, 8.3, 31.4], [-7.11, 1.5, 31.75], [-6.35, -1.23, 31.41], [-8.29, -0.26, 31.43], [-4.39, -2.14, 31.45], [-3.55, 1.01, 31.43], [-9.11, -3.49, 31.45], [-8.62, -1.9, 30.04], [-4.71, 2.21, 30.04], [-2.01, -1.37, 30.05], [-2.79, 7.06, 30.04], [-6.68, -2.88, 30.06], [-5.99, 0.44, 30.04], [-4.01, -0.53, 29.92], [-9.51, 0.79, 29.93], [-6.29, -1.23, 28.72], [-5.65, -4.0, 28.5], [-3.93, 8.34, 28.71], [-1.74, 0.13, 28.5], [-3.65, 1.13, 28.56], [-9.11, -3.39, 28.58], [-8.31, -0.42, 28.56], [-4.35, -2.22, 28.59], [-3.97, -0.55, 27.28], [-9.5, 0.84, 27.28], [-6.76, -2.76, 27.15], [-5.96, 0.28, 27.14], [-2.01, -1.52, 27.15], [-2.85, 7.2, 27.13], [-8.73, -1.89, 26.99], [-4.81, 2.16, 27.0], [-1.55, 0.11, 25.8], [-4.11, 8.22, 25.61], [-7.03, 1.56, 25.78], [-6.48, -1.23, 25.61], [-8.37, -0.19, 25.69], [-4.42, -1.99, 25.71], [-3.6, 0.91, 25.69], [-9.06, -3.62, 25.71], [-8.7, -1.91, 24.37], [-4.8, 2.18, 24.38], [-2.05, -1.4, 24.28], [-2.84, 7.1, 24.27], [-6.74, -2.87, 24.28], [-6.01, 0.4, 24.26], [-4.04, -0.55, 24.12], [-9.53, 0.79, 24.09], [-6.31, -1.23, 22.9], [-5.71, -3.99, 22.79], [-3.95, 8.32, 22.91], [-1.78, 0.11, 22.79], [-3.7, 1.14, 22.82], [-9.15, -3.38, 22.83], [-8.34, -0.44, 22.78], [-4.37, -2.26, 22.84], [-4.03, -0.56, 21.48], [-9.54, 0.81, 21.38], [-6.82, -2.78, 21.39], [-6.01, 0.33, 21.39], [-2.06, -1.5, 21.42], [-2.83, 7.13, 21.42], [-8.75, -1.92, 21.17], [-4.84, 2.14, 21.21], [-3.22, 5.44, 20.16], [-2.6, 2.69, 20.04], [-7.16, 1.59, 20.16], [-6.59, -1.19, 20.03], [-8.41, -0.19, 19.78], [-4.51, -2.03, 20.06], [-3.59, 0.89, 20.04], [-1.32, 4.51, 19.99]], "relaxed_positions_A": [[-4.71, -4.53, 7.45], [-6.28, -3.63, 10.06], [-4.71, -4.53, 12.66], [-6.26, -3.73, 15.07], [-4.86, -4.91, 17.58], [-6.28, -1.81, 7.45], [-7.85, -0.91, 10.06], [-6.28, -1.81, 12.66], [-7.86, -0.96, 15.2], [-6.27, -2.2, 17.51], [-7.85, 0.91, 7.45], [-9.42, 1.81, 10.06], [-7.85, 0.91, 12.66], [-9.45, 1.77, 15.33], [-7.82, 0.64, 17.76], [-3.14, -1.81, 7.45], [-4.71, -0.91, 10.06], [-3.14, -1.81, 12.66], [-4.68, -0.84, 15.37], [-3.3, -1.9, 18.32], [-4.71, 0.91, 7.45], [-6.28, 1.81, 10.06], [-4.71, 0.91, 12.66], [-6.28, 1.79, 15.27], [-4.82, 0.81, 18.3], [-6.28, 3.63, 7.45], [-7.85, 4.53, 10.06], [-6.28, 3.63, 12.66], [-7.87, 4.42, 15.14], [-6.42, 3.43, 17.93], [-1.57, 0.91, 7.45], [-3.14, 1.81, 10.06], [-1.57, 0.91, 12.66], [-3.21, 1.9, 15.13], [-1.85, 1.13, 17.55], [-3.14, 3.63, 7.45], [-4.71, 4.53, 10.06], [-3.14, 3.63, 12.66], [-4.83, 4.61, 15.23], [-3.27, 3.83, 17.61], [-4.71, 6.35, 7.45], [-6.28, 7.25, 10.06], [-4.71, 6.35, 12.66], [-6.32, 7.34, 15.36], [-4.85, 6.38, 17.94], [-9.43, 3.63, 7.45], [-7.85, -6.35, 10.06], [-9.43, 3.63, 12.66], [-7.8, -6.34, 15.36], [-9.76, 3.32, 18.29], [-7.85, -4.53, 7.45], [-1.57, 4.53, 10.06], [-7.85, -4.53, 12.66], [-1.5, 4.54, 15.34], [-7.99, -4.62, 18.49], [-9.43, -1.81, 7.45], [-3.14, 7.25, 10.06], [-9.43, -1.81, 12.66], [-3.15, 7.23, 15.31], [-9.34, -1.66, 18.3], [-3.14, 9.07, 7.45], [-1.57, -0.91, 10.06], [-3.14, 9.07, 12.66], [-1.6, -0.85, 15.17], [-3.43, 9.19, 17.75], [-5.57, 4.9, 32.71], [-7.93, -4.63, 32.71], [-8.42, 2.61, 32.91], [-7.38, 5.82, 32.9], [-3.7, 3.94, 32.91], [-1.12, 1.79, 32.89], [-7.08, -7.33, 32.68], [-3.16, -3.25, 32.68], [-3.2, 5.59, 31.79], [-2.42, 2.86, 31.43], [-5.55, -3.94, 31.78], [-7.92, 4.21, 31.44], [-6.72, -5.7, 31.46], [-5.97, 3.3, 31.48], [-5.12, 6.45, 31.46], [-10.68, 1.95, 31.48], [-10.2, 3.55, 30.07], [-3.15, -3.23, 30.07], [-3.59, 4.07, 30.08], [-1.23, 1.62, 30.07], [-8.26, 2.56, 30.09], [-7.57, 5.89, 30.07], [-5.59, 4.91, 29.96], [-7.94, -4.65, 29.96], [-7.87, 4.21, 28.76], [-7.23, 1.45, 28.53], [-2.36, 2.89, 28.74], [-3.32, 5.57, 28.53], [-5.22, 6.58, 28.59], [-10.69, 2.06, 28.62], [-6.74, -5.86, 28.59], [-5.93, 3.22, 28.62], [-5.54, 4.89, 27.31], [-7.93, -4.6, 27.31], [-8.34, 2.68, 27.18], [-7.54, 5.72, 27.18], [-3.59, 3.92, 27.18], [-1.29, 1.76, 27.16], [-7.17, -7.33, 27.03], [-3.25, -3.28, 27.04], [-3.13, 5.55, 25.83], [-2.54, 2.77, 25.64], [-5.47, -3.88, 25.82], [-8.06, 4.22, 25.65], [-6.81, -5.63, 25.72], [-6.0, 3.45, 25.74], [-5.18, 6.36, 25.72], [-10.64, 1.82, 25.74], [-7.13, -7.35, 24.39], [-3.22, -3.27, 24.4], [-3.62, 4.02, 24.32], [-1.26, 1.66, 24.31], [-8.3, 2.57, 24.32], [-7.58, 5.84, 24.31], [-5.6, 4.89, 24.13], [-7.96, -4.64, 24.14], [-7.9, 4.22, 22.94], [-7.26, 1.45, 22.84], [-2.37, 2.87, 22.93], [-3.34, 5.54, 22.85], [-5.25, 6.58, 22.84], [-10.72, 2.05, 22.81], [-6.77, -5.87, 22.83], [-5.97, 3.2, 22.84], [-5.6, 4.89, 21.51], [-7.98, -4.64, 21.52], [-8.39, 2.65, 21.44], [-7.56, 5.82, 21.47], [-3.64, 3.91, 21.48], [-1.28, 1.71, 21.42], [-7.17, -7.35, 21.21], [-3.25, -3.27, 21.23], [-1.54, 0.11, 20.13], [-4.1, 8.21, 20.18], [-5.51, -3.86, 20.15], [-8.0, 4.28, 20.16], [-6.79, -5.63, 19.96], [-6.14, 3.36, 20.07], [-5.11, 6.4, 20.05], [-10.71, 1.85, 19.85], [-4.0, -0.54, 32.71], [-9.5, 0.81, 32.71], [-6.85, -2.83, 32.91], [-5.81, 0.38, 32.9], [-2.12, -1.5, 32.91], [-2.69, 7.23, 32.89], [-8.65, -1.89, 32.68], [-4.73, 2.2, 32.68], [-1.63, 0.15, 31.79], [-3.99, 8.3, 31.43], [-7.12, 1.5, 31.78], [-6.35, -1.23, 31.44], [-8.29, -0.26, 31.46], [-4.39, -2.14, 31.48], [-3.55, 1.01, 31.46], [-9.11, -3.49, 31.48], [-8.63, -1.9, 30.07], [-4.72, 2.21, 30.07], [-2.02, -1.37, 30.08], [-2.8, 7.06, 30.07], [-6.69, -2.88, 30.09], [-6.0, 0.44, 30.07], [-4.02, -0.53, 29.96], [-9.51, 0.79, 29.96], [-6.3, -1.23, 28.76], [-5.66, -4.0, 28.53], [-3.94, 8.34, 28.74], [-1.75, 0.13, 28.53], [-3.65, 1.13, 28.59], [-9.12, -3.39, 28.62], [-8.31, -0.42, 28.59], [-4.35, -2.22, 28.62], [-3.97, -0.55, 27.31], [-9.5, 0.84, 27.31], [-6.76, -2.76, 27.18], [-5.97, 0.28, 27.18], [-2.02, -1.52, 27.18], [-2.86, 7.2, 27.16], [-8.74, -1.89, 27.03], [-4.82, 2.16, 27.04], [-1.56, 0.11, 25.83], [-4.11, 8.22, 25.64], [-7.04, 1.56, 25.82], [-6.49, -1.23, 25.65], [-8.38, -0.19, 25.72], [-4.42, -1.99, 25.74], [-3.61, 0.91, 25.72], [-9.07, -3.62, 25.74], [-8.72, -1.91, 24.4], [-4.82, 2.16, 24.41], [-2.04, -1.41, 24.31], [-2.84, 7.12, 24.31], [-6.74, -2.86, 24.32], [-6.01, 0.39, 24.3], [-4.03, -0.55, 24.13], [-9.53, 0.8, 24.1], [-6.32, -1.22, 22.93], [-5.7, -3.98, 22.83], [-3.94, 8.31, 22.92], [-1.78, 0.1, 22.82], [-3.69, 1.14, 22.84], [-9.16, -3.39, 22.84], [-8.34, -0.43, 22.8], [-4.38, -2.24, 22.84], [-4.03, -0.56, 21.51], [-9.55, 0.8, 21.4], [-6.81, -2.8, 21.43], [-5.99, 0.31, 21.42], [-2.07, -1.46, 21.42], [-2.83, 7.12, 21.43], [-8.75, -1.92, 21.2], [-4.82, 2.15, 21.23], [-3.26, 5.48, 20.2], [-2.59, 2.74, 20.11], [-7.12, 1.55, 20.21], [-6.59, -1.22, 20.09], [-8.42, -0.23, 19.82], [-4.53, -2.05, 20.04], [-3.59, 0.92, 20.01], [-1.33, 4.51, 19.99]], "largest_force_eV_per_A": 0.073}, "run_times": ["structure search with the learned potential PET-MAD and D3 (225 atoms): 813 s on 16 vCPUs (AMD EPYC).", "r²SCAN+rVV10 relaxation of a slab in our DFT code, 7 runs (65 to 225 atoms): 21 to 1,265 s each on 16 vCPUs (AMD EPYC, Intel Xeon).", "r²SCAN+rVV10 single point of a slab in our DFT code, 3 runs (225 atoms): 322 to 804 s each on 60 vCPUs (AMD EPYC, Intel Xeon).", "r²SCAN+rVV10 single point of a slab in our DFT code, 4 runs (65 to 160 atoms): 153 to 378 s each on 16 vCPUs (Intel Xeon)."]}